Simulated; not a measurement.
{"defect": "F in place of O", "place": "1.3 Å from the electrode's outer plane at interface 2", "stack": "orthorhombic Hf₀.₅Zr₀.₅O₂ between TiN(111) electrodes with 5.6 more O per nm²", "series": ["F in place of O, in a stack of orthorhombic Hf₀.₅Zr₀.₅O₂ between TiN(111) electrodes with 5.6 more O per nm², by its depth", "Impurities in place of O at interface 2, in a stack of orthorhombic Hf₀.₅Zr₀.₅O₂ between TiN(111) electrodes with 5.6 more O per nm², by the element", "F in place of O at the interface, for orthorhombic Hf₀.₅Zr₀.₅O₂ between electrodes, by the electrode"], "model": "The clean cell has 374 atoms and an area of 160 Å², with sides of 15.2 and 10.5 Å. It repeats the electrode and the oxide with no vacuum, so it's a shorted capacitor with two interfaces, whose outer planes of metal are 18.1 Å apart. The electrode is 7 atomic planes of rock-salt TiN(111), ending in Ti. It's strained by +1.6% and +1.3% in the plane, to fit the oxide, which has r²SCAN's lattice. The oxide has 9 O atoms beyond its formula for each interface. Its interior is polarised across the layers, from interface 2 towards interface 1, and its planes of Hf and Zr alternate. From interface 1 to 2, its planes of 12 cations have 20, 24, 25, 24, 24, 24 and 21 O atoms before, between and after them. The oxide's first layer at interface 1 is polarised the other way, which makes a head-to-head wall about 5 Å in, with an extra O atom. The learned potential PET-MAD annealed its faces from 2200 K, with springs that kept the electrode whole and the layers from mixing. r²SCAN took the lowest of 3 such stacks, tried 14 local disturbances on it (none of the last round lowered it by over 0.06 eV), and relaxed its atoms and period. It is one model, and a real interface has many structures. The Zr atoms at the head-to-head wall can trap electrons, which then count in the charge state of a defect beside them.", "method": "Plane-wave PAW DFT, with waves that fade out about a cutoff of 510 eV and end at 561, a shifted 2×2×1 k-mesh and 0.2 eV of Gaussian smearing, extrapolated to none. The meta-GGA r²SCAN relaxed all the atoms. The screened hybrid HSE06, the meta-GGA LAK and the GGA PBEsol are single points on its structures. Each functional's last run had a search for lower electronic states, and a free spin unless a note says otherwise. A hybrid gives the oxide the widest gap of these, and is the least suited to the metal. The learned potential PET-MAD relaxed 15 starts at this site. r²SCAN relaxed 3 of the resulting forms. Before r²SCAN's lowest form was chosen, another learned potential relaxed 64 distortions of the best so far, which gave no new form to try. The lattice is the clean stack's. Every formation energy includes r²SCAN's step to a 4×4×1 mesh, which is −0.01 eV. The oxide's band edges are its bulk's in the same functional, lined up by the potential at its inner atoms. The cell is neutral, so any charge on the defect comes from the electrodes, whose Fermi level sets it. Every value is for this cell's 6.3 × 10¹³ defects per cm², with no correction to a lone defect. Inside the oxide that density favours smaller charges, lowers a positive defect's levels and raises a negative one's. No value has vibrations or temperature.", "known_errors": "Against 10 measured barriers for electrons, in stacks with stoichiometric interfaces, HSE06 was 1.34 eV off on average (42% of their size), mostly too low. That failed our check, as it did no better between like cases than predicting no change. Against 8 measured barriers for electrons, in stacks with oxidised interfaces, HSE06 was 0.80 eV off on average (25% of their size), mostly too low. That failed our check, as it did no better between like cases than predicting no change. A defect's shift of the barrier had the measured sign in 9 of 9 cases in HSE06, as a median over sites, though 7 of those medians were under 0.1 eV. No formation energy or size of a shift was checked. Where this model's barriers differ from a real gate's, a defect inside the oxide can take another charge there, and its energy differs by about its charge times that. In r²SCAN, doubling the cell's area (at one k-point) lowered the formation energies of charged defects inside the oxide by 0.07 to 0.21 eV in HfO₂ (four cases, averaging 3.5% of their mean size) and by 0.4 to 0.5 eV in SiO₂ (three, 23%). It moved two in amorphous Al₂O₃ by −0.1 and +0.7 eV, the second of which had rebuilt the small cell's glass, and two at an interface by up to 0.06 eV. A harder search, from other random starts, agreed within 0.02 eV in 22 of 23 sampled cases, and lowered one O vacancy in a glass by 1.4 eV (23%). Both used only PET-MAD. Further starts from another learned potential lowered 5 of 50 cases by over 0.1 eV, by a median of 0.4 eV (19%) and up to 4.8, and the method says whether this case had those. No search annealed, so a lower form can still be missed, above all in a glass.", "notes": ["In LAK, r²SCAN and PBEsol the oxide's inner atoms hold a little charge at the Fermi level, in the tails of the electrode's states or in states of their own.", "The clean oxide has filled states of its own in its gap, 1.1 eV under the Fermi level in r²SCAN.", "With a free spin HSE06 makes a false magnet of this electrode (0.19 μB on its average atom), so its values here have no spin."], "conventions": "A formation energy exchanges atoms with F₂ molecules and O₂ molecules. Edges and peaks count from the Fermi level, and the near atoms' places from the defect, with z rising through the oxide from interface 1 to 2. The barrier runs from the Fermi level to the oxide's conduction edge. The bands' shift fades towards a far electrode because the two are shorted. The barrier's shift follows that of the bands back to the nearer interface, and a positive one raises the electrode's effective work function. A peak is one in the density of Kohn–Sham states on the oxide's atoms near the defect, between −5 and +2.8 eV, and isn't a charge transition level. An orbital of both spins that lay wholly on those atoms would count as two states.", "the_site_in_the_clean_stack_in_r²SCAN": [{"atom": "O351", "bonds_angstrom": ["Ti 2.11", "Zr 2.12", "Ti 2.14", "Ti 2.26"], "bader_charge": -1.4}], "formation_energy_eV": {"HSE06": 0.89, "LAK": 0.99, "r²SCAN": 0.98, "PBEsol": 0.96}, "electron_barrier_of_the_clean_interface_eV": {"HSE06": 0.96, "LAK": 0.74, "r²SCAN": 0.75, "PBEsol": 0.64}, "shift_of_that_barrier_eV": {"HSE06": -0.07, "LAK": -0.06, "r²SCAN": -0.06, "PBEsol": -0.05}, "agreement_of_the_functionals": {"formation_energy": "the same sign in all, with a spread of 0.10 eV, or 10% of its mean size", "shift_of_the_barrier": "the same sign in all, with a spread of 0.02 eV"}, "relaxed_structure": {"r²SCAN": {"bonds_angstrom": {"F375": {"Zr339": 2.24, "Ti12": 2.26, "Ti8": 2.27, "Ti11": 2.42}}, "largest_move_of_a_host_atom_angstrom": {"within 5 Å": 0.16, "beyond": 0.05}, "near_atoms_angstrom": {"F375": [0.0, 0.0, 0.0], "Zr339": [-0.04, 1.63, -1.55], "Ti12": [1.6, 0.79, 1.38], "Ti8": [-1.6, 0.84, 1.37], "Ti11": [0.01, -1.99, 1.38], "O316": [1.03, -0.15, -2.64], "O325": [-1.6, 0.51, -2.29], "N30": [0.01, 1.63, 2.41], "O356": [1.28, 2.62, -0.14], "O366": [-1.49, 2.51, -0.02], "O368": [2.91, -0.32, 0.14], "O373": [-2.97, -0.2, 0.13], "N29": [-1.48, -0.99, 2.42], "N33": [1.51, -0.99, 2.44], "O355": [1.44, -2.68, -0.08], "O369": [-1.48, -2.75, 0.02], "Zr342": [2.49, -1.23, -1.62]}}}, "electrons": {"HSE06": {"oxide_edges_nearest_the_defect_in_the_clean_stack_eV": {"valence": -4.61, "conduction": 0.96}, "those_edges_as_the_layer_of_defects_shifts_them_eV": {"valence": -4.65, "conduction": 0.92}, "peaks_that_it_adds_in_that_gap": "none found", "bader_electrons_gained_by_the_electrode": 0.49, "bader_charges": {"F375": -0.87, "Zr339": 2.72, "Ti12": 1.77, "Ti8": 1.79, "Ti11": 1.78}, "their_changes_from_the_clean_stack": {"Zr339": 0.0, "Ti12": -0.06, "Ti8": -0.07, "Ti11": -0.07}, "shift_of_the_oxide's_bands_eV_by_distance_from_that_interface": {"4 Å": -0.05, "7 Å": -0.05, "9 Å": -0.04, "12 Å": -0.03, "15 Å": -0.02}}, "LAK": {"oxide_edges_nearest_the_defect_in_the_clean_stack_eV": {"valence": -3.83, "conduction": 0.74}, "those_edges_as_the_layer_of_defects_shifts_them_eV": {"valence": -3.87, "conduction": 0.71}, "peaks_that_it_adds_in_that_gap": "none found", "bader_electrons_gained_by_the_electrode": 0.47, "bader_charges": {"F375": -0.87, "Zr339": 2.7, "Ti12": 1.79, "Ti8": 1.81, "Ti11": 1.8}, "their_changes_from_the_clean_stack": {"Zr339": 0.0, "Ti12": -0.05, "Ti8": -0.06, "Ti11": -0.06}, "spin_on_the_near_atoms_muB": 0.0, "shift_of_the_oxide's_bands_eV_by_distance_from_that_interface": {"4 Å": -0.04, "7 Å": -0.04, "9 Å": -0.03, "12 Å": -0.02, "15 Å": -0.01}}, "r²SCAN": {"oxide_edges_nearest_the_defect_in_the_clean_stack_eV": {"valence": -3.71, "conduction": 0.75}, "those_edges_as_the_layer_of_defects_shifts_them_eV": {"valence": -3.74, "conduction": 0.71}, "peaks_that_it_adds_in_that_gap": "none found", "bader_electrons_gained_by_the_electrode": 0.46, "bader_charges": {"F375": -0.86, "Zr339": 2.67, "Ti12": 1.74, "Ti8": 1.76, "Ti11": 1.75}, "their_changes_from_the_clean_stack": {"Zr339": 0.0, "Ti12": -0.05, "Ti8": -0.06, "Ti11": -0.06}, "spin_on_the_near_atoms_muB": 0.0, "shift_of_the_oxide's_bands_eV_by_distance_from_that_interface": {"4 Å": -0.04, "7 Å": -0.04, "9 Å": -0.03, "12 Å": -0.02, "15 Å": -0.01}}, "PBEsol": {"oxide_edges_nearest_the_defect_in_the_clean_stack_eV": {"valence": -3.24, "conduction": 0.64}, "those_edges_as_the_layer_of_defects_shifts_them_eV": {"valence": -3.27, "conduction": 0.61}, "peaks_that_it_adds_in_that_gap": "none found", "bader_electrons_gained_by_the_electrode": 0.42, "bader_charges": {"F375": -0.84, "Zr339": 2.55, "Ti12": 1.66, "Ti8": 1.67, "Ti11": 1.67}, "their_changes_from_the_clean_stack": {"Zr339": 0.01, "Ti12": -0.05, "Ti8": -0.06, "Ti11": -0.05}, "spin_on_the_near_atoms_muB": 0.0, "shift_of_the_oxide's_bands_eV_by_distance_from_that_interface": {"4 Å": -0.03, "7 Å": -0.03, "9 Å": -0.02, "12 Å": -0.02, "15 Å": -0.01}}}, "run_times": ["search of the defect's forms with the learned potential PET-MAD (374 atoms): 331 s on 16 vCPUs (AMD EPYC).", "relaxation with r²SCAN, 4 runs (374 atoms): 123 to 610 s each on 32 vCPUs (AMD EPYC, Intel Xeon).", "single point with r²SCAN, 4 runs (374 atoms): 653 to 1,401 s each on 32 vCPUs (AMD EPYC).", "relaxations with a learned potential, and not DFT (374 atoms): 9 s on one shared H100.", "single point with HSE06, 2 runs (374 atoms): 148 to 2,319 s each on one H200.", "single point with HSE06 (374 atoms): 143 s on one H100.", "single point with LAK, 2 runs (374 atoms): 1,137 to 1,760 s each on 32 vCPUs (AMD EPYC).", "single point with PBEsol, 2 runs (374 atoms): 508 to 903 s each on 32 vCPUs (AMD EPYC)."]}